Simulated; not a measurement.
{"formula": "AgNb3O8", "space_group": "Ibam", "property": "doping limits", "method": {"name": "r²SCAN supercells of the charged native defects, at one k-point, corrected for their size, and set against HSE06's band edges", "program": "VASP 6.6.1, with our DFT code for the band edges and the permittivity, and pydefect 0.10.1 for the correction", "known_error": "Where two crystals' limits differed by 0.75 eV or more, the one with the lower value had reached the higher measured carrier density in 26 of 26 p-type pairs, mostly against three oxides, and 36 of 47 n-type ones, and in wide gaps the limits can be too hopeful by 0.7 eV or more."}, "notes": ["A limit is the Fermi level at which the first of these native defects costs nothing, and says nothing of whether a dopant dissolves or is shallow.", "The remaining notes are on the crystal's structure and ground state.", "The measured crystal that matches it was made under high pressure, and may be only metastable at normal pressure.", "A real form can lie above another if it is made at high pressure or temperature. DFT can also misrank two forms, as r²SCAN puts rutile above anatase, and hcp Co above bcc.", "r²SCAN puts Cu's and Ag's filled d levels too high, so such a compound's gap is typically 0.8 to 1.5 eV too narrow, and can close."], "structure": {"cell": {"a": 7.399, "b": 10.355, "c": 7.049}, "sites": [["Ag", "4a", 0, 0, 0.25], ["Nb", "4b", 0.5, 0, 0.25], ["Nb", "8j", 0.245, 0.2338, 0], ["O", "8j", 0.0125, 0.1682, 0], ["O", "8j", 0.1094, 0.5746, 0], ["O", "16k", 0.1925, 0.3581, 0.1994]], "relaxed_in": "r²SCAN", "starting_structure": "a measured one from the Crystallography Open Database"}, "values": {"host_band_gap_eV": 3.04, "p_type_limit_above_valence_band_eV": 0.81, "n_type_limit_below_conduction_band_eV": 1.26, "growth_for_these_limits": "the one that needs the least gas"}, "ground_state": {"method": "r²SCAN", "program": "our DFT code", "energy_above_hull_meV_per_atom": 9, "magnetic_order": "none"}, "notes_on_the_results": {"notes": ["The limits are from vacancies of Ag, Nb and O; interstitial Ag, Nb and O; the antisites O on Ag, O on Nb, Ag on O, Nb on O, Nb on Ag and Ag on Nb. Net charges are in brackets, with any spin. With its electrons paired, each is taken at its usual charges, or, if it has none, at growing charges of both signs, up to one that is too great for it, and beyond 4 only as far as its ions' full charges lead. Unpaired electrons are tried where one of those states has a level for them. A listed state needn't be the defect's stable one anywhere in the gap, and at a high charge may include carriers that the host traps beside it. The supercell has 96 atoms, and its images lie 10.2 Å apart. There, at one k-point, VASP relaxed 92 defect structures with PBEsol, and then, with r²SCAN, each defect's best at each charge that it held. A relaxation stops, often at its first step in the second functional, once it is predicted to gain under 4 meV more in the first or 8 meV in the second, and that gain is counted. One that runs out of steps may have up to 50 meV left. The size correction (after Kumagai and Oba) uses a static permittivity of 24 to 75 by axis.", "Aligned by the mean electrostatic potential, HSE06's valence-band top lies 0.84 eV below r²SCAN's, and its conduction-band bottom 0.37 eV above r²SCAN's, whose gap is 1.83 eV with the supercell's settings. HSE06 can make a gap this wide too narrow, and both limits too hopeful. In our tests the limits were up to 0.7 eV too hopeful in main-group oxides and nitrides, and the gaps fell shortest in salts, while those of titanates and a tantalate were about right. The chemical potentials are bounded by the crystal's competing phases, calculated in our DFT code with r²SCAN at 0 K, and by O₂ at 1000 K and 1 bar, with free energies from CODATA and the NIST-JANAF tables. Any lower form of its own formula is ignored. These energies put the crystal 8 meV per atom above its competing phases, which is within the functional's error, so the chemical potentials are those at which those phases coexist.", "p-type limit: 0.81 eV, counted from the valence-band top into the gap. With the Fermi level there, the O vacancy (2+) and Nb on Ag (4+) cost nothing. This is with chemical potentials, counted from the elements at 0 K, of 0.00 eV for Ag, −8.29 eV for Nb and −0.73 eV for O, in equilibrium with elemental Ag, solid Nb₂O₅ from the Materials Project and solid AgNbO₃ (structure by analogy). By these energies the crystal can't form from O₂ at 1000 K and 1 bar (−1.10 eV for O), so the growth that needs the least of that gas is taken, whether or not it is the best. For p-type doping it is usually the worst.", "In that growth, with the Fermi level at the valence-band top, the formation energies, in the order in which the donors would pin it, are −1.61 eV for the O vacancy (2+), −3.22 eV for Nb on Ag (4+), −4.62 eV for Nb on O (7+), −2.67 eV for interstitial Nb (5+), −1.47 eV for Ag on O (3+), −1.87 eV for Nb on O (6+, spin 1/2), −0.34 eV for interstitial Nb (4+, spin 1/2), −0.10 eV for Nb on O (5+), 0.26 eV for interstitial Ag (+), 0.96 eV for Ag on O (2+, spin 1/2), 2.44 eV for Nb on O (4+, spin 1/2), 4.53 eV for Nb on O (3+), 3.13 eV for Ag on O (+), 8.39 eV for Nb on O (2+, spin 1/2) and 10.67 eV for Nb on O (+). Around the O vacancy (2+), its 3 nearest Nb (at first 1.97 to 2.09 Å away) move about 0.1 Å outwards, and its 3 nearest O (at first 2.24 to 2.31 Å away) move by 0.2 to 0.5 Å inwards.", "n-type limit: 1.26 eV, counted from the conduction-band bottom into the gap. With the Fermi level there, the Ag vacancy (−) costs nothing. This is in the same growth.", "In that growth, with the Fermi level at the conduction-band bottom, the formation energies, in the order in which the acceptors would pin it, are −1.26 eV for the Ag vacancy (−), −3.09 eV for Ag on Nb (4−), −3.68 eV for the Nb vacancy (5−), −2.21 eV for Ag on Nb (3−, spin 1/2), −0.90 eV for interstitial O (2−), −1.34 eV for O on Ag (3−), −1.62 eV for O on Nb (5−), −0.59 eV for O on Nb (4−, spin 1/2), −0.06 eV for O on Ag (2−, spin 1/2), 0.76 eV for O on Nb (3−), 0.62 eV for O on Ag (−), 2.12 eV for O on Nb (2−, spin 1/2) and 4.28 eV for O on Nb (−). Around the Ag vacancy (−), its 8 nearest O (at first 2.48 to 2.73 Å away) move about 0.05 Å outwards.", "O on Ag (+), O on Nb (+) and interstitial O (−) are left out, since each doesn't hold that charge here, and takes electrons from the valence band or from distant atoms. Nb on Ag (3+), O on Nb (7−), O on Nb (6−), Ag on O (−) and Nb on O (−) are left out, since each doesn't hold that charge here, and gives electrons to the conduction band or to distant atoms. A hole or an electron in a wide orbital that is made of a band's own states is taken to move with that band's edge from r²SCAN to HSE06. The formation energies above include that change, which is 0.37 eV for Nb on O (6+, spin 1/2).", "The remaining notes are on the crystal's structure and ground state.", "The crystal lies 9 meV per atom above another structure of this formula, one built by analogy with a form of AgTa₃O₈, in space group P2_1/c."]}, "run_times": {"this_property": ["Our DFT code, r²SCAN single point (24 atoms, 45 k-points): 9 s on 4 vCPUs (Intel Xeon).", "Our DFT code, HSE06 single point with band energies (24 atoms, 45 k-points, bands at 2 k-points): 2.2 min on 16 vCPUs (Intel Xeon).", "Our DFT code, r²SCAN single point with band energies (24 atoms, 4×4×4 k-mesh, bands at 4 k-points): 19 s on 4 vCPUs (Intel Xeon).", "Our DFT code, r²SCAN DFPT Γ-point phonons, permittivity and Born charges with their ground state (24 atoms, 72 k-points, 192-point k-mesh for the field's response in a reduced basis): 39 min on 16 vCPUs (Intel Xeon).", "pydefect, finite-size charge corrections, 120 runs: 2 to 4 s each on 4 vCPUs, summing to 6.3 min.", "Its runs, timed or not, include those on the perfect crystal, and any on an element, but not those behind its hull of competing phases."]}}